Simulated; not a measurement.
{"formula": "TiMnP", "space_group": "Pnma", "property": "electric field gradients and quadrupole couplings", "method": {"name": "r²SCAN", "program": "dft", "known_error": "In our tests on 74 crystals, none a known magnet or with a U, 83 quadrupole couplings lay typically 10% from the measured ones, but small ones can be far off, and in four salts with nearly degenerate d orbitals Fe's Mössbauer splittings were mostly 1.6 to 3 times too large."}, "notes": ["The gradients are for atoms at rest. Vzz is the tensor's principal value of largest size. A coupling is the size of eQVzz/h, for the isotope's tabulated quadrupole moment Q (Stone, IAEA, INDC(NDS)-0833, 2021).", "The gradients are those of the magnetic state, whose order, uneven filling of the orbitals or slight distortion can give a site a gradient or an asymmetry that the structure's symmetry forbids. Where it makes a site's atoms differ, the largest is given. An NQR line leaves out the hyperfine field of that order, which would split it.", "The remaining notes are on the crystal's structure and ground state.", "r²SCAN can give a metal moments that are too large, or that the real one lacks, and can choose the wrong order."], "caution": "Some of these results are doubtful; see the notes after them.", "structure": {"cell": {"a": 6.152, "b": 3.461, "c": 7.282}, "sites": [["Ti", "4c", 0.0373, 0.25, 0.1734], ["Mn", "4c", 0.1376, 0.25, 0.561], ["P", "4c", 0.2576, 0.25, 0.8679]], "relaxed_in": "r²SCAN", "starting_structure": "a calculated one from the Open Quantum Materials Database"}, "values": {"sites": {"Ti": {"Vzz_1e21_V_per_m2": -1.4, "asymmetry": 0.21, "isotope": "49Ti", "quadrupole_coupling_size_MHz": 8.38, "highest_NQR_line_MHz": 1.79}, "Mn": {"Vzz_1e21_V_per_m2": -1.76, "asymmetry": 0.7, "Vzz_axis": "at 82° to its shortest bond (to P)", "isotope": "55Mn", "quadrupole_coupling_size_MHz": 14.1, "highest_NQR_line_MHz": 3.92}, "P": {"Vzz_1e21_V_per_m2": -1.08, "asymmetry": 0.29}}}, "ground_state": {"method": "r²SCAN", "program": "dft", "energy_above_hull_meV_per_atom": 0, "magnetic_order": "ferromagnetic"}, "notes_on_the_results": {"notes": ["By Löwdin's projections, Mn's d orbitals hold 5.97 electrons, and dxy + dx²−y² − (dxz + dyz)/2 − dz² is −0.06, with z along the axis of Vzz. These counts move charge from anions to cations, so they compare only between sites with like neighbours, and to about 0.03 electron. A positive imbalance makes Vzz more positive, but uneven p orbitals, which aren't counted, often outweigh it.", "At Ti and P, a coarser mesh of k-points may change the gradient by up to a quarter, or by 0.04 × 10²¹ V/m² where it is small."]}, "run_times": {"this_property": ["r²SCAN single point with electric field gradients, 2 runs (12 atoms, spin-polarised): 35 s (588 k-points) and 52 s (1,232 k-points) on 16 vCPUs (AMD EPYC).", "r²SCAN single point (12 atoms, 588 k-points, spin-polarised): 42 s on 16 vCPUs (AMD EPYC).", "Together these used 34 vCPU-minutes."]}}